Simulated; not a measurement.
{"capacitor": "A film of polar (Pca2₁) Hf₀.₅Zr₀.₅O₂ (001), 8 cation planes thick, at the polar bulk's lattice, between Mo(110) electrodes, with 1 O added for each outermost cation at the top face", "model": "It's a periodic stack at 0 K, which starts as one domain with abrupt, coherent interfaces, though the search may move their outermost anions. One slab of the electrode joins the film's top to the next image's bottom, which shorts the capacitor. The cell's area is 79.2 Å², each plane has 6 of the film's cations, and the electrodes are strained onto it. The alloy is one ordered arrangement, with the same composition in every layer, so its gap can differ from a random alloy's. Unless a change is named, the film starts stoichiometric, with each face ending in half of a plane of O, one for each outermost cation. Polarisation is counted from the cubic fluorite's, with every O kept between its two planes of cations.", "method": "Plane-wave PAW DFT in VASP 6.6.1 at 520 eV, with 2 irreducible k-points, Gaussian smearing of 0.15 eV and no spin. For each face the learned potential PET-MAD proposed structures, from a basin-hopping search of the registry and the outermost atoms' places, at one orientation of the electrode. Where it found several low ones, they were ranked by three DFT steps each, in a film of 6 cation planes whose middle was held as in the bulk. The whole stack's atoms and its third cell vector were then relaxed in r²SCAN+rVV10, with PET-MAD proposing the steps. Every other method is a single point on that structure. A barrier is the distance from the Fermi level to the film's band edge, extrapolated to its outermost cations along the straight line of the electrostatic potential at its middle's atoms, whose slope is the field. In a polar (001) fluorite that line is fitted with a tail from each face, which falls to 31% a plane, so its field is the one that the middle would have without the faces' distortions. r²SCAN+rVV10's edges are those of a crystal that repeats the film's middle, on a Γ-centred mesh and without spin–orbit coupling. Each other method's edges are those, moved by its difference from r²SCAN+rVV10 in the bulk. r²SCAN+rVV10, PBEsol, LDA and RPBE, whose gaps are too small, are each self-consistent in the whole stack, as is TASK, whose gap is wider. The values with HSE06's edges keep r²SCAN+rVV10's potential and Fermi level in the stack. The polarisation is the Berry phase of the crystal that repeats the middle, and the displacement field adds the electrons' response to the film's field, by PBEsol's optical permittivity. A layer's offset is null where it lacks a fifth or more of the bulk's anions. A contact is a pair within 1.2 times the sum of its covalent radii, and isn't a bond where anions lie between two metals.", "known_errors": "These ideal interfaces miss our marks against measured ones, which are rough, oxidised and full of defects. Our 52 barriers with HSE06's edges are a mean of 0.6 eV (28%) off, counting three that we couldn't calculate as wholly wrong, and their changes between electrodes 0.47 eV (94%), with 71% of signs right. In GaN the Fermi level always came out too near the valence band, by up to 1.2 eV. In our own tests, HSE06 in the whole stack differed from its edges alone by a mean of 0.15 eV, and by up to 0.7 (25%). An electrode twice as thick moved two stacks' barriers by up to 0.07 eV (3%), and Quantum ESPRESSO matched VASP's PBEsol barriers to a mean of 0.01 eV (under 1%). The barriers' changes on switching also miss our mark. Eight are a mean of 0.7 eV (130%) from measured ones, which is worse than guessing no change. SrRuO₃'s screening length on BaTiO₃ is 2.1 and 3.4 times two measured ones. An electrode twice as thick moved two stacks' changes by 0.05 eV (14 and 10%). The four built-in voltages that we checked against measurements were a mean of 1.3 V (about 190%) off, and two had the wrong sign. These energies have no measured values to be checked against. Faces of nearly the same energy can have very different barriers, and the search can miss a lower one. Between HfO₂, Hf₀.₅Zr₀.₅O₂ and ZrO₂ on one electrode, beyond the usual shift between those films, 30% of the barriers differed by over 0.25 eV (14% of their mean), and the worst by 2.5 eV, which can reverse the change on switching. So such a difference may come from the face that was found, and not from the film or electrode.", "numerical_checks": {"polarised_upwards": "The relaxation took 5 DFT points, and left a largest force of 0.034 eV/Å. With the faces' tails fitted, r²SCAN+rVV10's voltage across the film, as the top's barrier less the bottom's, is -0.00 V, where a plain line gives -0.02. A single point with spin ended with no moment over 0.05 µB. A finer k-mesh moves PBEsol's barriers by up to 0.022 eV (0.6% of its gap), and the voltage across the film from 0.014 to 0.010 V.", "polarised_downwards": "The relaxation took 7 DFT points, and left a largest force of 0.028 eV/Å. With the faces' tails fitted, r²SCAN+rVV10's voltage across the film, as the top's barrier less the bottom's, is 0.43 V, where a plain line gives 0.56. A single point with spin ended with no moment over 0.05 µB. A finer k-mesh moves PBEsol's barriers by up to 0.023 eV (0.6% of its gap), and the voltage across the film from 0.330 to 0.300 V (by 9%)."}, "the_film's_bulk": {"lattice": "stress-free", "atoms_in_its_cell": 12, "that_cell's_r²SCAN+rVV10_edges_A": [5.245, 5.035, 5.057], "angles_deg": [90.0, 90.0, 90.0], "gaps_eV": {"r²SCAN+rVV10": 4.59, "PBEsol": 4.03, "LDA": 3.97, "RPBE": 4.14, "TASK": 5.33, "HSE06": 5.75}, "the_polar_phase's_r²SCAN+rVV10_polarisation_across_the_film_uC_per_cm2": 54.7, "its_PBEsol_optical_permittivity": 5.22}, "the_electrodes": {"crystal": "bcc Mo", "face": "Mo(110)", "r²SCAN+rVV10_bulk_a_b_c_A": [3.14, 3.14, 3.14], "principal_strains_to_fit_the_film_percent": [2.6, 0.7], "atomic_planes": 5, "atoms_in_its_first_plane": {"Mo": 11}}, "on_switching": {"about": "Each polarity has its own lowest interfaces, so these include any change in their bonding or registry, which a real electrode may not follow. The effective screening length is ε₀ times the barrier's change over the displacement field's, and is negative where that bonding outweighs the imperfect screening.", "the_bottom_electrode": {"electron_barrier_with_the_polarisation_pointing_away_less_towards_it_eV": {"r²SCAN+rVV10": 0.09, "PBEsol": 0.08, "LDA": 0.09, "RPBE": 0.08, "TASK": 0.09, "the_methods_agree_in_sign": "yes", "PBEsol_on_a_finer_k-mesh": 0.08}, "r²SCAN+rVV10_effective_screening_length_A": 0.008}, "the_top_electrode": {"electron_barrier_with_the_polarisation_pointing_away_less_towards_it_eV": {"r²SCAN+rVV10": 0.34, "PBEsol": 0.24, "LDA": 0.25, "RPBE": 0.27, "TASK": 0.42, "the_methods_agree_in_sign": "yes", "PBEsol_on_a_finer_k-mesh": 0.21}, "r²SCAN+rVV10_effective_screening_length_A": 0.029}, "built-in_voltage_as_the_top's_electron_barrier_less_the_bottom's_interpolated_to_no_displacement_field_V": {"r²SCAN+rVV10": 0.22, "PBEsol": 0.18, "LDA": 0.19, "RPBE": 0.19, "TASK": 0.29, "the_methods_agree_in_sign": "yes"}, "mean_of_the_two_electron_barriers_upwards_less_downwards_eV": {"r²SCAN+rVV10": -0.13, "PBEsol": -0.08, "LDA": -0.08, "RPBE": -0.09, "TASK": -0.17, "the_methods_agree_in_sign": "yes"}, "energy_polarised_upwards_less_downwards_J_per_m2": {"r²SCAN+rVV10": -0.36, "PBEsol": -0.31, "LDA": -0.35, "RPBE": -0.23, "the_methods_agree_in_sign": "yes", "PBEsol_on_a_finer_k-mesh": -0.32}, "r²SCAN+rVV10_voltage_on_the_top_electrode_that_would_make_both_equally_stable_to_first_order_V": 0.35}, "what_the_change_does": {"about": "These are against the same capacitor with no change. The changed face was searched afresh, so they include any change in its reconstruction or registry, which can outweigh a small change's own effect. The O comes from O₂ at 0 K, with no zero-point energy or correction of the molecule's binding.", "without_the_change": "It stays polar, with 98% of the bulk's polarisation across its middle.", "polarised_upwards": {"outcome": "It stays polar, with 99% of the bulk's polarisation across its middle.", "shift_of_the_top's_electron_barrier_eV": {"r²SCAN+rVV10": 0.06, "PBEsol": 0.07, "LDA": 0.08, "RPBE": 0.06, "TASK": 0.09, "the_methods_agree_in_sign": "yes"}, "energy_of_the_change_eV_for_each_atom_added": {"r²SCAN+rVV10": -4.34, "PBEsol": -4.02, "LDA": -4.52, "RPBE": -3.38, "the_methods_agree_in_sign": "yes", "PBEsol_on_a_finer_k-mesh": -4.05}}, "polarised_downwards": {"outcome": "It stays polar, with 92% of the bulk's polarisation across its middle.", "shift_of_the_top's_electron_barrier_eV": {"r²SCAN+rVV10": 0.32, "PBEsol": 0.24, "LDA": 0.26, "RPBE": 0.26, "TASK": 0.43, "the_methods_agree_in_sign": "yes"}, "energy_of_the_change_eV_for_each_atom_added": {"r²SCAN+rVV10": -4.04, "PBEsol": -3.76, "LDA": -4.23, "RPBE": -3.2, "the_methods_agree_in_sign": "yes", "PBEsol_on_a_finer_k-mesh": -3.79}}}, "polarised_upwards": {"outcome": "It stays polar, with 99% of the bulk's polarisation across its middle.", "between_the_outermost_cation_planes_A": 17.69, "barriers_at_the_bottom_and_top_eV": {"HSE06's edges on r²SCAN+rVV10's line-up": {"for_electrons": [1.98, 1.98], "for_holes": [3.78, 3.79]}, "r²SCAN+rVV10": {"for_electrons": [1.56, 1.55], "for_holes": [3.05, 3.05]}, "PBEsol": {"for_electrons": [1.32, 1.33], "for_holes": [2.72, 2.71]}, "LDA": {"for_electrons": [1.27, 1.28], "for_holes": [2.72, 2.7]}, "RPBE": {"for_electrons": [1.38, 1.39], "for_holes": [2.77, 2.76]}, "TASK": {"for_electrons": [1.87, 1.89], "for_holes": [3.47, 3.45]}, "PBEsol_on_a_finer_k-mesh": {"for_electrons": [1.34, 1.35], "for_holes": [2.7, 2.69]}}, "upward_field_in_the_film_MV_per_cm": {"r²SCAN+rVV10": 0.0, "PBEsol": 0.1, "LDA": 0.1, "RPBE": 0.1, "TASK": 0.1}, "r²SCAN+rVV10_in_the_middle": {"upward_polarisation_of_its_structure_at_no_field_uC_per_cm2": 54.1, "upward_displacement_field_uC_per_cm2": 54.1, "strain_across_the_film_percent": 0.0}, "r²SCAN+rVV10_cation_planes_from_the_bottom": {"height_A": [0.0, 2.5, 5.04, 7.57, 10.1, 12.63, 15.16, 17.69], "cations'_offset_above_their_layer's_anions_A": [null, 0.27, 0.29, 0.29, 0.29, 0.29, 0.29, 0.27], "that_offset_in_the_bulk_A": [0.29, 0.29, 0.29, 0.29, 0.29, 0.29, 0.29, 0.29], "states_at_the_Fermi_level_per_eV_and_cation": [0.085, 0.0047, 0.00026, 2.2e-05, 1.9e-05, 0.00025, 0.0031, 0.042], "cations'_mean_Bader_charge_e": [2.45, 2.67, 2.67, 2.67, 2.67, 2.67, 2.66, 2.59]}, "r²SCAN+rVV10_interfaces": {"bottom": {"outermost_cations_to_the_electrode's_first_plane_A": 2.79, "that_plane's_buckling_A": 0.29, "outermost_non-metals'_heights_beyond_those_cations_A": {"O": [1.15, 1.18, 1.22, 1.34, 1.35, 1.48]}, "contacts_from_the_film_to_the_electrode": [{"pair": "O–Mo", "per_nm2": 18.9, "shortest_and_mean_A": [2.07, 2.19]}, {"pair": "Zr–Mo", "per_nm2": 13.9, "shortest_and_mean_A": [2.94, 3.41]}, {"pair": "Hf–Mo", "per_nm2": 12.6, "shortest_and_mean_A": [2.94, 3.41]}], "Bader_charge_of_the_electrode's_nearer_half_e_per_nm2": 3.02, "outermost_non-metals'_mean_Bader_charges_e": {"O": -1.24}, "search": "PET-MAD relaxed 192 structures, and DFT tried 4. In J/m² over the chosen one they had 0.00, 0.04, 0.14, 0.15 in r²SCAN+rVV10, roughly, and 0.00, 0.05, 0.10, 0.11 on PET-MAD."}, "top": {"outermost_cations_to_the_electrode's_first_plane_A": 2.73, "that_plane's_buckling_A": 0.53, "outermost_non-metals'_heights_beyond_those_cations_A": {"O": [0.63, 0.67, 0.78, 0.85, 0.92, 1.02, 1.06, 1.09, 1.16, 1.22, 1.32, 1.33]}, "contacts_from_the_film_to_the_electrode": [{"pair": "O–Mo", "per_nm2": 31.6, "shortest_and_mean_A": [2.04, 2.21]}, {"pair": "Hf–Mo", "per_nm2": 15.1, "shortest_and_mean_A": [2.96, 3.43]}, {"pair": "Zr–Mo", "per_nm2": 12.6, "shortest_and_mean_A": [3.01, 3.32]}], "Bader_charge_of_the_electrode's_nearer_half_e_per_nm2": 6.96, "outermost_non-metals'_mean_Bader_charges_e": {"O": -1.23}, "search": "PET-MAD relaxed 192 structures, and DFT tried 4. In J/m² over the chosen one they had 0.01, 0.00, 0.14, 0.17 in r²SCAN+rVV10, roughly, and -0.07, 0.00, 0.15, 0.23 on PET-MAD."}}, "r²SCAN+rVV10_structure": {"formula": "O102Hf24Zr24Mo55", "cell_A": [[5.245, 0.0, 0.0], [0.005, 15.105, 0.0], [1.936, 6.796, 31.887]], "only_these_atoms_are_printed": "those from 0.7 Å inside the outermost cations' planes to 3.7 Å outside", "atoms_x_y_z_A": "Mo 3.41 13.17 -2.95; Mo 0.66 14.70 -2.93; Mo 2.10 6.37 -2.90; Mo 3.88 10.62 -2.85; Mo 4.91 5.04 -2.84; Mo 2.44 3.53 -2.73; Mo 0.96 11.88 -2.73; Mo 1.53 9.34 -2.72; Mo 2.99 0.80 -2.69; Mo 4.36 7.68 -2.68; Mo 5.19 2.12 -2.66; O 1.33 4.99 -1.48; O 3.39 9.18 -1.35; O 4.13 3.72 -1.34; O 0.73 13.46 -1.22; O 3.32 14.31 -1.18; O 0.65 8.34 -1.15; Hf 5.07 14.98 -0.04; Zr 2.45 7.65 -0.03; Zr 2.43 12.70 -0.03; Hf 5.08 9.99 -0.01; Zr 2.59 2.53 0.03; Hf 5.13 4.99 0.10; O 0.81 1.58 0.62; O 3.42 5.98 0.68; O 3.41 11.02 0.70; Zr 2.82 4.97 17.66; Hf 0.15 2.59 17.67; Hf 0.22 7.66 17.67; Zr 2.80 15.04 17.71; Hf 0.25 12.68 17.71; Zr 2.86 9.97 17.75; O 3.73 1.59 18.33; O 1.28 11.08 18.36; O 1.19 5.95 18.48; O 1.11 0.98 18.55; O 3.94 11.65 18.61; O 3.89 6.61 18.71; O 1.91 8.36 18.75; O 4.32 4.10 18.78; O 4.56 9.12 18.86; O 1.86 13.45 18.92; O 1.60 3.49 19.01; O 4.49 14.34 19.02; Mo 2.25 6.71 20.15; Mo 0.21 5.07 20.30; Mo 0.99 14.79 20.30; Mo 3.84 12.99 20.40; Mo 4.33 10.47 20.42; Mo 1.50 11.83 20.43; Mo 3.18 3.50 20.44; Mo 3.63 0.88 20.44; Mo 0.87 2.16 20.50; Mo 4.71 7.73 20.53; Mo 1.99 9.20 20.69"}}, "polarised_downwards": {"outcome": "It stays polar, with 92% of the bulk's polarisation across its middle.", "between_the_outermost_cation_planes_A": 17.66, "barriers_at_the_bottom_and_top_eV": {"HSE06's edges on r²SCAN+rVV10's line-up": {"for_electrons": [1.89, 2.32], "for_holes": [3.86, 3.43]}, "r²SCAN+rVV10": {"for_electrons": [1.47, 1.9], "for_holes": [3.13, 2.7]}, "PBEsol": {"for_electrons": [1.24, 1.57], "for_holes": [2.79, 2.46]}, "LDA": {"for_electrons": [1.18, 1.53], "for_holes": [2.79, 2.44]}, "RPBE": {"for_electrons": [1.3, 1.66], "for_holes": [2.84, 2.48]}, "TASK": {"for_electrons": [1.78, 2.31], "for_holes": [3.54, 3.01]}, "PBEsol_on_a_finer_k-mesh": {"for_electrons": [1.26, 1.56], "for_holes": [2.76, 2.46]}}, "upward_field_in_the_film_MV_per_cm": {"r²SCAN+rVV10": 2.4, "PBEsol": 1.9, "LDA": 2.0, "RPBE": 2.0, "TASK": 3.0}, "r²SCAN+rVV10_in_the_middle": {"upward_polarisation_of_its_structure_at_no_field_uC_per_cm2": -50.4, "upward_displacement_field_uC_per_cm2": -49.3, "strain_across_the_film_percent": 0.1}, "r²SCAN+rVV10_cation_planes_from_the_bottom": {"height_A": [0.0, 2.49, 5.01, 7.54, 10.07, 12.61, 15.15, 17.66], "cations'_offset_above_their_layer's_anions_A": [null, -0.27, -0.27, -0.27, -0.27, -0.27, -0.26, -0.3], "that_offset_in_the_bulk_A": [-0.29, -0.29, -0.29, -0.29, -0.29, -0.29, -0.29, -0.29], "states_at_the_Fermi_level_per_eV_and_cation": [0.17, 0.008, 0.00062, 4.6e-05, 1e-05, 0.00011, 0.0015, 0.029], "cations'_mean_Bader_charge_e": [2.28, 2.66, 2.67, 2.67, 2.67, 2.67, 2.67, 2.65]}, "r²SCAN+rVV10_interfaces": {"bottom": {"outermost_cations_to_the_electrode's_first_plane_A": 2.58, "that_plane's_buckling_A": 0.28, "outermost_non-metals'_heights_beyond_those_cations_A": {"O": [0.3, 0.36, 0.51, 0.85, 0.86, 1.12]}, "contacts_from_the_film_to_the_electrode": [{"pair": "O–Mo", "per_nm2": 11.4, "shortest_and_mean_A": [2.1, 2.17]}, {"pair": "Hf–Mo", "per_nm2": 13.9, "shortest_and_mean_A": [2.79, 3.28]}, {"pair": "Zr–Mo", "per_nm2": 13.9, "shortest_and_mean_A": [2.8, 3.19]}], "the_film_is_reconstructed_here": "Its atoms under the outermost cations lie up to 0.9 Å from the bulk's sites.", "Bader_charge_of_the_electrode's_nearer_half_e_per_nm2": 0.42, "outermost_non-metals'_mean_Bader_charges_e": {"O": -1.26}, "search": "PET-MAD relaxed 192 structures, and DFT tried 4. In J/m² over the chosen one they had 0.17, 0.00, 0.04, 0.03 in r²SCAN+rVV10, roughly, and -0.03, 0.00, 0.01, 0.01 on PET-MAD."}, "top": {"outermost_cations_to_the_electrode's_first_plane_A": 3.1, "that_plane's_buckling_A": 0.36, "outermost_non-metals'_heights_beyond_those_cations_A": {"O": [1.11, 1.25, 1.3, 1.33, 1.41, 1.62, 1.78, 1.8, 1.82, 1.84, 1.86, 1.9]}, "contacts_from_the_film_to_the_electrode": [{"pair": "O–Mo", "per_nm2": 36.6, "shortest_and_mean_A": [1.97, 2.13]}, {"pair": "Hf–Mo", "per_nm2": 8.8, "shortest_and_mean_A": [3.09, 3.49]}, {"pair": "Zr–Mo", "per_nm2": 8.8, "shortest_and_mean_A": [3.11, 3.53]}], "Bader_charge_of_the_electrode's_nearer_half_e_per_nm2": 9.52, "outermost_non-metals'_mean_Bader_charges_e": {"O": -1.16}, "search": "PET-MAD relaxed 192 structures, and DFT tried 3. In J/m² over the chosen one they had 0.00, 0.03, 0.21 in r²SCAN+rVV10, roughly, and 0.00, 0.02, 0.16 on PET-MAD."}}, "r²SCAN+rVV10_structure": {"formula": "O102Hf24Zr24Mo55", "cell_A": [[5.245, 0.0, 0.0], [0.005, 15.105, 0.0], [1.005, -6.48, 32.028]], "only_these_atoms_are_printed": "those from 0.7 Å inside the outermost cations' planes to 3.7 Å outside", "atoms_x_y_z_A": "Mo 2.82 0.63 -2.72; Mo 5.23 2.03 -2.71; Mo 1.26 8.88 -2.63; Mo 0.91 11.62 -2.61; Mo 1.58 6.16 -2.59; Mo 3.96 7.49 -2.58; Mo 3.83 10.25 -2.58; Mo 2.23 3.36 -2.57; Mo 4.57 4.85 -2.48; Mo 0.52 14.34 -2.45; Mo 3.23 12.89 -2.43; O 4.12 1.10 -1.12; O 3.82 8.85 -0.86; O 3.59 3.67 -0.85; O 1.19 8.97 -0.51; O 0.67 14.34 -0.36; O 3.23 13.21 -0.30; Zr 2.51 10.37 -0.11; Zr 2.49 5.23 -0.10; Hf 5.21 7.50 -0.08; Hf 5.14 12.52 -0.01; Zr 2.56 15.09 0.06; Hf 5.05 2.57 0.24; O 1.90 14.19 16.98; O 1.85 9.16 17.01; Hf 0.14 5.20 17.57; Zr 2.77 7.36 17.61; Hf 0.08 10.10 17.66; Hf 0.19 0.19 17.68; Zr 2.75 2.52 17.70; Zr 2.87 12.54 17.73; O 4.05 6.13 18.77; O 1.41 6.46 18.91; O 3.81 10.90 18.96; O 1.28 1.81 18.99; O 3.94 0.90 19.07; O 0.51 4.18 19.28; O 1.47 12.03 19.44; O 3.83 13.45 19.46; O 3.08 3.70 19.48; O 1.09 14.65 19.50; O 0.44 9.26 19.51; O 3.05 8.18 19.56; Mo 1.67 5.18 20.61; Mo 0.11 1.05 20.65; Mo 1.37 7.73 20.69; Mo 2.91 14.86 20.69; Mo 4.18 6.63 20.73; Mo 3.84 9.52 20.76; Mo 3.29 11.96 20.76; Mo 0.37 13.30 20.77; Mo 4.63 3.78 20.85; Mo 2.30 2.39 20.85; Mo 0.91 10.67 20.96"}}, "run_times": ["r²SCAN+rVV10 relaxation of the film's bulk crystal in VASP (12 atoms): 974 s on 32 vCPUs (AMD EPYC).", "r²SCAN+rVV10, PBEsol, LDA, RPBE, TASK band edges of the film's bulk crystal in VASP (12 atoms): 110 s on 32 vCPUs (AMD EPYC).", "HSE06 band edges of the film's bulk crystal in VASP (12 atoms): 2,856 s on 32 vCPUs (AMD EPYC).", "r²SCAN+rVV10 Berry phases and PBEsol optical permittivity of the film's bulk crystal in VASP (12 atoms): 1,084 s on 32 vCPUs (AMD EPYC).", "r²SCAN+rVV10 relaxation of an electrode's bulk crystal in VASP (2 atoms): 164 s on 16 vCPUs (AMD EPYC).", "r²SCAN+rVV10 relaxation and single points of a molecule in VASP (2 atoms): 313 s on 16 vCPUs (AMD EPYC).", "search for an interface's structure with the learned potential PET-MAD, 4 runs (127 to 133 atoms): 794 to 1,125 s each on 32 vCPUs (AMD EPYC, Intel Xeon).", "first relaxation of a capacitor with the learned potential PET-MAD, 17 runs (163 to 205 atoms): 13 to 78 s each on 8 vCPUs (AMD EPYC, Intel Xeon).", "r²SCAN+rVV10 relaxation of a capacitor in VASP, with steps from PET-MAD, 17 runs (163 to 205 atoms): 1,521 to 5,936 s each on 32 vCPUs (AMD EPYC, Intel Xeon).", "r²SCAN+rVV10 single point of a capacitor in VASP, with Bader charges by critic2, 3 runs (199 to 205 atoms): 1,333 to 3,031 s each on 32 vCPUs (AMD EPYC, Intel Xeon).", "PBEsol, LDA, RPBE single points of a capacitor in VASP, 3 runs (199 to 205 atoms): 1,328 to 2,089 s each on 32 vCPUs (AMD EPYC, Intel Xeon).", "PBEsol single point of a capacitor in VASP, 3 runs (199 to 205 atoms): 1,134 to 2,579 s each on 32 vCPUs (AMD EPYC).", "r²SCAN+rVV10 single point of a capacitor with spin in VASP, 3 runs (199 to 205 atoms): 2,645 to 4,609 s each on 32 vCPUs (AMD EPYC).", "TASK single point of a capacitor in VASP, 3 runs (199 to 205 atoms): 1,720 to 3,344 s each on 32 vCPUs (AMD EPYC).", "r²SCAN+rVV10 band edges and Berry phase of a crystal that repeats the film's middle in VASP, 3 runs (12 atoms): 83 to 114 s each on 32 vCPUs (AMD EPYC)."]}